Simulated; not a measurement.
{"formula": "Rh2TiAl", "space_group": "Fm-3m", "property": "Bader charges", "method": {"name": "r²SCAN, with Bader's analysis of the density", "program": "our DFT code", "known_error": "In our tests on over 100 crystals, our DFT code's and VASP's mean charges of an element differed by 0.01 e in the median, and by about 0.3 e at most, in perchlorates, where our DFT code's match a calculation with all the electrons."}, "notes": ["A Bader charge is not an oxidation state: in a salt it's usually smaller, and in an alloy it also counts how the atoms share the space.", "Our own script averages the atoms' charges, and gives any maximum of the density on a bond between two like atoms of a non-metal or metalloid to those atoms.", "Electrons between the atoms, as in an electride, count as an atom's unless the density has a maximum there."], "caution": "The crystal's structure or ground state is in some doubt; see the notes after the results.", "values": {"mean_charges_e": {"Rh": -1.67, "Ti": 1.53, "Al": 1.81}, "mean_basin_volumes_Å3": {"Rh": 20.4, "Ti": 8.9, "Al": 6.3}}, "structure": {"cell": {"a": 6.077}, "sites": [["Rh", "8c", 0.25, 0.25, 0.25], ["Ti", "4a", 0, 0, 0], ["Al", "4b", 0.5, 0.5, 0.5]], "relaxed_in": "r²SCAN", "starting_structure": "a calculated one from the Open Quantum Materials Database"}, "ground_state": {"method": "r²SCAN", "program": "our DFT code", "energy_above_hull_meV_per_atom": 18, "magnetic_order": "none"}, "notes_on_the_results": {"notes": ["The remaining notes are on the crystal's structure and ground state.", "The crystal lies 18 meV per atom above another structure of this formula, one from OQMD in space group I4/mmm."]}, "run_times": {"this_property": ["Our DFT code, r²SCAN single point with Bader charges (4 atoms, 16×16×16 k-mesh): 18 s on 4 vCPUs (Intel Xeon)."]}}